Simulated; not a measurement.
{"formula": "Sc4MgGa5", "space_group": "P4/mmm", "property": "vacancy", "of": {"defect": "Ga vacancy", "site": ["Ga", "2h", 0.5, 0.5, 0.0955], "charge": 0}, "method": {"name": "r²SCAN supercell, relaxed in a fixed cell", "program": "dft", "known_error": "In 25 pure metals the vacancy's energy was 0.3 eV from the measured one on average and up to 1.1 eV off; no alloy or metallic compound was checked, and of magnetic compounds only two oxides, whose O vacancies were 0.3 and 0.9 eV too high."}, "notes": ["It is in a supercell of 80 atoms that repeats every 9.4 Å.", "In the compound the chemical potential of Ga is at most its element's, and wherever it is lower, the vacancy costs less by as much.", "An element's sites are numbered in the order in which the structure lists them."], "caution": "Some of these results are doubtful; see the notes after them.", "structure": {"cell": {"a": 3.339, "c": 16.697}, "sites": [["Sc", "2g", 0, 0, 0.1961], ["Sc", "2g", 0, 0, 0.3996], ["Mg", "1a", 0, 0, 0], ["Ga", "1d", 0.5, 0.5, 0.5], ["Ga", "2h", 0.5, 0.5, 0.0955], ["Ga", "2h", 0.5, 0.5, 0.2998]], "relaxed_in": "r²SCAN", "starting_structure": "a calculated one from the Alexandria database"}, "values": {"formation_energy_with_its_atom_put_in_its_element_eV": 0.84, "the_same_with_no_atom_moved_eV": 1.05, "element_as": "α-Ga (space group Cmce)", "change_of_net_moment_muB": null}, "ground_state": {"method": "r²SCAN", "program": "dft", "energy_above_hull_meV_per_atom": 96, "magnetic_order": "none"}, "notes_on_the_results": {"notes": ["Of the sites that DFT relaxed, the cheapest is Ga2.", "Relaxing moves the nearest atoms: 4 Mg by 0.12 Å inwards; 4 Sc by 0.03 Å inwards; 6 Ga by between 0.15 Å inwards and 0.15 Å outwards.", "A learned potential (PET-OMat) gave DFT its first guesses, and found no other low minimum by pushing the atoms around this vacancy. Also relaxed: Ga1, 0.10 eV higher (its largest move is Ga's 0.07 Å); Ga3, 0.11 eV higher (its largest move is Ga's 0.10 Å).", "It came out with a moment of 0.7 μB, which isn't settled, since r²SCAN gives false moments to some non-magnetic metals."]}, "run_times": {"this_property": ["The learned potential PET-OMat, relaxations of a supercell with a vacancy (79 atoms, 3 defect positions): 55 s on 16 vCPUs (AMD EPYC).", "r²SCAN relaxation in a fixed cell, 5 runs (18 k-points): from 26 s (79 atoms, 4 steps) to 2.8 min (79 atoms, spin-polarised, 2 steps) on 16 vCPUs (AMD EPYC), summing to 5.6 min.", "r²SCAN single point, 12 runs (79 atoms): from 22 s (18 k-points) to 11 min (100 k-points, spin-polarised) on 16 vCPUs, summing to 38 min.", "r²SCAN single point, 2 runs (10 atoms): 6 s (144 k-points) and 14 s (800 k-points) on 4 vCPUs (AMD EPYC).", "Together these used 12 vCPU-hours.", "Its runs, timed or not, include those on the perfect crystal, but not any shared ones behind its element's energy."]}}